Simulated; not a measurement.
{"formula": "WNi2Pt6", "space_group": "C2/m", "property": "Bader charges", "method": {"name": "r²SCAN, with Bader's analysis of the density", "program": "our DFT code", "known_error": "In our tests on over 100 crystals, our DFT code's and VASP's mean charges of an element differed by 0.01 e in the median, and by about 0.3 e at most, in perchlorates, where our DFT code's match a calculation with all the electrons."}, "notes": ["Sites are numbered by element in the order of the structure's list, and are given only where an element's atoms differ by 0.05 e or more.", "A Bader charge is not an oxidation state: in a salt it's usually smaller, and in an alloy it also counts how the atoms share the space.", "Our own script averages the atoms' charges, and gives any maximum of the density on a bond between two like atoms of a non-metal or metalloid to those atoms.", "Electrons between the atoms, as in an electride, count as an atom's unless the density has a maximum there.", "The values leave out spin–orbit coupling."], "structure": {"cell": {"a": 8.623, "b": 3.835, "c": 8.193, "beta": 108.48}, "sites": [["W", "2a", 0, 0, 0], ["Ni", "4i", 0.3423, 0, 0.7866], ["Pt", "4i", 0.0011, 0, 0.6785], ["Pt", "4i", 0.3327, 0, 0.4455], ["Pt", "4i", 0.3342, 0, 0.1063]], "relaxed_in": "r²SCAN", "starting_structure": "a calculated one from the Alexandria database"}, "values": {"mean_charges_e": {"W": 1.34, "Ni": 0.25, "Pt": -0.31}, "charges_of_unlike_sites_e": {"Pt1": -0.28, "Pt2": -0.15, "Pt3": -0.49}, "mean_basin_volumes_Å3": {"W": 12.5, "Ni": 10.3, "Pt": 15.9}}, "ground_state": {"method": "r²SCAN", "program": "our DFT code", "energy_above_hull_meV_per_atom": 30, "magnetic_order": "none"}, "run_times": {"this_property": ["Our DFT code, r²SCAN single point with Bader charges (9 atoms, 675 k-points): 18 s on 16 vCPUs (AMD EPYC)."]}}